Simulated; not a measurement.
{"formula": "Rb3SbSe3", "space_group": "P2_13", "property": "refractive index and optical absorption", "method": {"name": "r²SCAN+rVV10 by independent particles, moved to HSE06's gap, without excitons, local fields, phonons or spin–orbit coupling", "program": "dft", "known_error": "In our tests on 54 crystals with direct gaps over 1.2 eV, it missed the refractive index measured below the gap by 3% on average, while Abbe numbers were about a quarter too high, and absorption near the edge was often only half the measured."}, "notes": ["If p, d or f levels of Sb form a band edge, spin–orbit coupling mixes them, which can brighten a weak or forbidden transition, though not one that parity forbids.", "The onsets share the error of HSE06's gap. In our tests on 150 semiconductors to which it gave 1 to 4 eV, HSE06 missed the measured gap by 0.3 eV on average, and was up to about 1 eV too narrow in ionic ones.", "Coordinates of k are in the reciprocal axes of the conventional cell.", "The remaining notes are on the crystal's structure and ground state.", "The gap in r²SCAN+rVV10 is typically 20 to 30% too narrow, by our tests."], "caution": "Some of these results are doubtful; see the notes after them.", "structure": {"cell": {"a": 10.095}, "sites": [["Rb", "4a", 0.0733, 0.0733, 0.0733], ["Rb", "4a", 0.3126, 0.3126, 0.3126], ["Rb", "4a", 0.8196, 0.8196, 0.8196], ["Sb", "4a", 0.5293, 0.5293, 0.5293], ["Se", "12b", 0.0036, 0.2135, 0.3965]], "relaxed_in": "r²SCAN+rVV10", "starting_structure": "a measured one from the Crystallography Open Database"}, "values": {"refractive_index_at_long_wavelengths": 2.09, "electronic_permittivity": 4.38, "refractive_index_at_589_nm": 2.24, "abbe_number": 8.8, "onset_of_direct_absorption_at_1_per_μm_eV": 3.17, "onset_above_band_gap_eV": 0.03, "onset_of_direct_absorption_at_10_per_μm_eV": 3.19, "direct_absorption_at_589_nm_per_μm": 0, "efficiency_of_an_ideal_solar_cell_0.5_μm_thick_by_direct_absorption_percent": 3.0}, "ground_state": {"method": "r²SCAN+rVV10", "program": "dft", "energy_above_hull_meV_per_atom": 0, "magnetic_order": "none"}, "notes_on_the_results": {"notes": ["Every transition is moved up by 0.51 eV, which makes the least direct gap 3.17 eV, as in HSE06. The band gap in HSE06 is 3.14 eV, and without phonons nothing is absorbed between the two.", "The transition across r²SCAN+rVV10's least direct gap, at a point near k = (0.39, 0, 0), is weak: its Kane energy 2|p|²/m is 0.28 eV, as a mean over polarisations. That is summed over the 2 transitions within about 0.03 eV of the lowest. The first transition at that point whose mean Kane energy is 1 eV or more lies 0.44 eV higher. But absorption is strong just above that gap, so the transition across the least direct gap doesn't describe the edge.", "Up to 10 eV, the mean ε₂, smoothed by 0.1 eV, has peaks of 5.1 at 3.8 eV, 7.0 at 6.1 eV and 7.1 at 6.6 eV.", "Sunlight (AM1.5G) offers 1.2 mA/cm² above the band gap of 3.14 eV, of which a film 500 nm thick on a mirror, with no reflection at its front, absorbs 1.1. With only the radiative loss of a perfect absorber with that gap, a film's efficiency would be 3.0%.", "Spin–orbit coupling, which is left out, narrows the least direct gap by 0.11 eV, and may move the onsets by as much."]}, "run_times": {"this_property": ["HSE06 single point with band energies (28 atoms, 2×2×2 k-mesh, bands at 2 k-points): 41 s on 32 vCPUs (AMD EPYC).", "r²SCAN+rVV10 single point with independent-particle optics (28 atoms, 3×3×3 k-mesh, 353 bands, k·p interpolation between the k-points): 2.0 min on 4 vCPUs (AMD EPYC).", "r²SCAN+rVV10 single point with independent-particle optics (28 atoms, 3×3×3 k-mesh, 1 k-point for the optics, 69 empty bands): 40 s on 16 vCPUs (AMD EPYC).", "Together these used 41 vCPU-minutes."]}}